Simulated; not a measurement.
{"formula": "NbSe5", "space_group": "Cmcm", "property": "phonon-limited electrical resistivity", "method": {"name": "An attempt at harmonic phonons and their coupling to the electrons by linear response in r²SCAN, without spin–orbit coupling", "program": "dft", "known_error": "In our tests, several metals that have been made had an imaginary phonon in PBEsol, and of the 48 that didn't, three had one in r²SCAN."}, "notes": ["The second relaxation and the linear response have no dispersion forces."], "structure": {"cell": {"a": 3.522, "b": 13.609, "c": 12.481}, "sites": [["Nb", "4c", 0, 0.1965, 0.25], ["Se", "4c", 0, 0.8393, 0.25], ["Se", "8f", 0, 0.2901, 0.063], ["Se", "8f", 0, 0.4255, 0.6572]], "relaxed_in": "r²SCAN+rVV10", "starting_structure": "a calculated one from the Alexandria database"}, "values": {"resistivity_300K_microohm_cm": null}, "ground_state": {"method": "r²SCAN+rVV10", "program": "dft", "energy_above_hull_meV_per_atom": 61, "magnetic_order": "none"}, "notes_on_the_results": {"notes": ["No value is given. In r²SCAN it has an imaginary harmonic phonon, of 9.3i meV at q = (0.4, 0, 0) in the reciprocal axes of the cell that is given. The crystal may distort, or be held by its atoms' own motion, or the functional may be wrong. In that phonon, Se has 99% of the atoms' mean square displacement. That displacement is 90% along c. Of the mean square motion between Se and its nearest neighbours (Nb and Se), 35% is along the bonds and the rest across them. For the linear response, the crystal was first relaxed again in r²SCAN, where its volume is 5.2% larger and its cell's proportions change by 4%."]}, "run_times": {"this_property": ["r²SCAN single point (12 atoms, 40 k-points): 8 s on 4 vCPUs (Intel Xeon).", "r²SCAN relaxation, 2 runs (12 atoms): 13 s (225 k-points, 7 steps) and 14 s (324 k-points, 6 steps) on 16 vCPUs (AMD EPYC).", "r²SCAN DFPT electron–phonon coupling with its ground state, Boltzmann resistivity and Eliashberg equations, stopped early after an imaginary phonon (12 atoms, 135 k-points, 5-point q-mesh): 4.1 min on 60 vCPUs (Intel Xeon).", "Together these used 4.2 vCPU-hours."]}}